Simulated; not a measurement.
{"formula": "Tl2Y2Te3S", "space_group": "P3m1", "property": "effective masses", "method": {"name": "r²SCAN+rVV10 without spin–orbit coupling or phonons, as the bare bands' conductivity masses, averaged over each edge's carriers at 300 K", "program": "The DFT code and BoltzTraP2 26.3.1", "known_error": "Without spin–orbit coupling, masses in compounds of Tl, Pb, Bi, Po or At can be far off, and in our tests on two lead chalcogenides were about four times the measured ones or more."}, "notes": ["A carrier's mass is the harmonic mean over directions.", "The distance to the next band is the least at one k-point, among the states within 0.1 eV of the edge.", "Spin–orbit coupling on its heavy atoms can change the masses markedly.", "The remaining notes are on the crystal's structure and ground state.", "Without spin–orbit coupling, a narrow gap in r²SCAN+rVV10 of a compound of Sb, Te, Hg or Tl can be too wide as well as too narrow.", "With spin–orbit coupling a gap in r²SCAN+rVV10 is usually too narrow, so it needn't be nearer the real one than the gap without."], "caution": "Some of these results are doubtful; see the notes after them.", "values": {"electron_mass_mₑ": 0.65, "electron_masses_by_direction_mₑ": {"in the ab plane": 0.44, "along c": 6.5}, "electron_density_of_states_mass_mₑ": 2.9, "effective_density_of_conduction_states_at_300_K_per_cm3": 1.3e+20, "conduction_bottom_at": "L", "distance_to_the_next_conduction_band_eV": 0.13, "hole_mass_mₑ": 0.28, "hole_masses_by_direction_mₑ": {"in the ab plane": 0.39, "along c": 0.18}, "hole_density_of_states_mass_mₑ": 0.29, "effective_density_of_valence_states_at_300_K_per_cm3": 3.9e+18, "valence_top_at": "Γ", "distance_to_the_next_valence_band_eV": 0.43}, "structure": {"cell": {"a": 4.281, "c": 16.047}, "sites": [["Tl", "1a", 0, 0, 0], ["Tl", "1b", "1/3", "2/3", 0.4799], ["Y", "1c", "2/3", "1/3", 0.2209], ["Y", "1c", "2/3", "1/3", 0.7428], ["Te", "1a", 0, 0, 0.3366], ["Te", "1a", 0, 0, 0.6317], ["Te", "1b", "1/3", "2/3", 0.8567], ["S", "1b", "1/3", "2/3", 0.1401]], "relaxed_in": "r²SCAN+rVV10", "starting_structure": "a calculated one from the Open Quantum Materials Database"}, "ground_state": {"method": "r²SCAN+rVV10", "program": "dft", "energy_above_hull_meV_per_atom": 40, "magnetic_order": "none"}, "notes_on_the_results": {"notes": ["With spin–orbit coupling the conduction bottom is at K, so the electrons' masses may differ from these."]}, "run_times": {"this_property": ["r²SCAN+rVV10 single point with band energies, 2 runs (8 atoms, 54 k-points): 9 s (bands at 1 k-point) and 25 s (bands at 27 k-points) on 4 vCPUs (Intel Xeon).", "r²SCAN+rVV10 single point with band energies, 5 runs (8 atoms, 54 k-points): from 9 s to 36 s (both of those: bands at 320 k-points) on 16 vCPUs, summing to 1.7 min.", "BoltzTraP2, band interpolation and Boltzmann transport (8 atoms, 3 bands, 663 irreducible k-points): 18 s on 4 vCPUs (AMD EPYC).", "Together these used 30 vCPU-minutes."]}}